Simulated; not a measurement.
{"formula": "Ni14ZnAl", "space_group": "Amm2", "property": "orbital make-up of the electronic states", "method": {"name": "r²SCAN, with Löwdin's projections of the states", "program": "our DFT code", "known_error": "In our tests on 61 crystals, our DFT code and VASP agreed within 0.05 eV on a centre and 1 point on a share nine times in ten, but another choice of orbitals often changes a share by 10 to 60% of itself, and typically moves a centre by 0.1 eV, or by 0.3 for an early metal's d and 0.7 for a metal's p."}, "notes": ["Our DFT code projects the states on free atoms' orbitals, made orthogonal by Löwdin's method, and our own script averages over energy, so counts and shares are approximate.", "A shell's centre is the mean energy of the middle 80% of its filled states, over all its element's atoms, and its marks are the means around their 10% and 90% points. Its count includes its share of the bonds, so a formally empty shell has one too.", "In our tests against measurement (in arXiv:1505.05245 and arXiv:2007.11150), r²SCAN put the d states of Zn and Cd 1.6 to 3.2 eV too high.", "Energies are from the Fermi level, and states are counted down to −12 eV, or −17 for Zn 3d and Al 3p. A shell may have gaps between its marks, so its centre is a mean and needn't be a level. Weight in a distant band can pull a mark far out, and the centre too.", "Densities of states are of both spins, and are converged to about 5%, except beside narrow peaks and in dips. Those at the Fermi level are averaged over about 0.1 eV, so beside a steep edge they take in its tail.", "The rest of the states lies in shells that aren't named, such as most elements' outer s, or in no orbital, as between the atoms. Most metals' empty p shells aren't projected on, so their neighbours' counts and shares take in part of that weight.", "The remaining notes are on the crystal's structure and ground state.", "r²SCAN can give a metal moments that are too large, or that the real one lacks, and can choose the wrong order."], "structure": {"cell": {"a": 8.103, "b": 4.999, "c": 8.519}, "sites": [["Ni", "2a", 0, 0, 0.0001], ["Ni", "2a", 0, 0, 0.5], ["Ni", "4c", 0.2477, 0, 0.1675], ["Ni", "4c", 0.2486, 0, 0.6679], ["Ni", "4d", 0, 0.2499, 0.7493], ["Ni", "4e", 0.5, 0.2496, 0.087], ["Ni", "8f", 0.2475, 0.2492, 0.9184], ["Zn", "2b", 0.5, 0, 0.3383], ["Al", "2b", 0.5, 0, 0.8381]], "relaxed_in": "r²SCAN", "starting_structure": "a calculated one from the Alexandria database"}, "values": {"filled_shells": {"Ni 3d": {"electrons_per_atom": 8.8, "centre_eV": -2.22, "lower_mark_eV": -4.2, "upper_mark_eV": -0.7}, "Zn 3d": {"electrons_per_atom": 9.9, "centre_eV": -7.73, "lower_mark_eV": -7.9, "upper_mark_eV": -6.9}, "Al 3p": {"electrons_per_atom": 2.8, "centre_eV": -4.57, "lower_mark_eV": -7.7, "upper_mark_eV": -1.4}}, "states_at_the_fermi_level_per_eV_per_atom": 1.01, "mean_states_per_eV_per_atom_in_ranges_from_the_fermi_level": {"−1.5 to 0 eV": 1.76, "−0.3 to 0 eV": 1.02, "0 to 0.3 eV": 1.06, "0 to 1.5 eV": 0.59}, "shares_at_the_fermi_level_percent": {"Ni 3d": 91, "Al 3p": 1, "the rest": 8}, "states_at_the_fermi_level_per_eV_per_atom_of_its_element": {"Ni 3d": 1.05, "Zn 3d": 0.013, "Al 3p": 0.22}}, "ground_state": {"method": "r²SCAN", "program": "our DFT code", "energy_above_hull_meV_per_atom": 54, "magnetic_order": "ferromagnetic"}, "notes_on_the_results": {"notes": ["Within 1.5 eV of the Fermi level the density of states, per eV and atom and averaged over about 0.1 eV, is highest (2.80) at −1.10 eV. Within 1.5 eV of the Fermi level it is lowest (0.29) at the upper end of that range."]}, "run_times": {"this_property": ["Our DFT code, r²SCAN single point with density of states (16 atoms, 320 k-points, 1,800-point k-mesh for the density of states, spin-polarised): 8.9 min on 16 vCPUs (Intel Xeon)."]}}